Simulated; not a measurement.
{"formula": "Y8Pd2Pt", "space_group": "C2/m", "property": "magnetic ordering temperature, exchange couplings and magnons", "method": {"name": "r²SCAN linear response, with a classical Monte Carlo", "program": "The DFT code and UppASD 6.0.2"}, "notes": ["The spins are turned slightly, with all the electrons free to relax, and the energy is mapped on E = −Σ J e·e over pairs of unit vectors, so a positive J favours parallel spins.", "The response is on a k-mesh of 384 points, with 122 empty bands and a smearing of 0.1 eV.", "The model leaves out anisotropy, which can hold a collinear order against a small gain.", "The Curie–Weiss temperature is much rougher than an ordering temperature, and can have the wrong sign where couplings compete.", "A coupling's neighbours are the number of such pairs that an atom of its first site has, on average.", "An element's sites are numbered as they come in the structure.", "The values leave out spin–orbit coupling."], "caution": "Some of these results are doubtful; see the notes after them.", "structure": {"cell": {"a": 17.538, "b": 5.125, "c": 6.744, "beta": 105.67}, "sites": [["Y", "4i", 0.0896, 0, 0.4418], ["Y", "4i", 0.1668, 0, 0.9775], ["Y", "4i", 0.2956, 0, 0.6748], ["Y", "4i", 0.4656, 0, 0.21], ["Pd", "4i", 0.3132, 0, 0.2744], ["Pt", "2a", 0, 0, 0]], "relaxed_in": "r²SCAN", "starting_structure": "a calculated one from the Alexandria database"}, "values": {"curie_temperature_K": null, "mean_field_temperature_K": null, "curie_weiss_temperature_K": 54, "model_keeps_the_order": false, "magnon_bandwidth_meV": null, "mean_spins_with_what_they_induce_μB": {"Y1": 0.35}, "chief_couplings": [{"pair": "Y1–Y1", "distance_Å": 3.44, "neighbours": 1, "J_meV": 9.9}, {"pair": "Y1–Y1", "distance_Å": 5.13, "neighbours": 2, "J_meV": 0.8}, {"pair": "Y1–Y1", "distance_Å": 5.94, "neighbours": 1, "J_meV": -0.4}, {"pair": "Y1–Y1", "distance_Å": 6.04, "neighbours": 2, "J_meV": 0.9}, {"pair": "Y1–Y1", "distance_Å": 6.17, "neighbours": 2, "J_meV": 1.2}, {"pair": "Y1–Y1", "distance_Å": 7.84, "neighbours": 2, "J_meV": 0.26}, {"pair": "Y1–Y1", "distance_Å": 12.41, "neighbours": 2, "J_meV": -0.7}]}, "ground_state": {"method": "r²SCAN", "program": "dft", "energy_above_hull_meV_per_atom": 63, "magnetic_order": "ferromagnetic"}, "notes_on_the_results": {"notes": ["No d or f shell in it has a moment of over 0.25 μB, so the model takes the atoms with the largest moments for its spins. Such moments needn't act as rigid spins, so its temperatures may be far off.", "In this calculation it is a metal.", "All of one atom's couplings add up to: Y1 +13.9 meV. The model fades them out between 7 and 14 Å, and each sum is of the faded ones, though the chief couplings are given whole.", "Cooled in UppASD, the model ends in another collinear order, 1.1 meV per spin below this order. That gain is 13.8% of the cooled state's energy. In that state the Y1–Y1 pairs at 5.94 Å that are parallel in this order have a mean cosine of −1.00, and the Y1–Y1 pairs at 7.84 Å that are parallel in this order have a mean cosine of −1.00.", "In a classical Monte Carlo (UppASD) the cooled state orders at 28 K, against 62 K in mean field. Since that state isn't the collinear order that was calculated, neither of its temperatures is given as a value. Couplings from small turns may not hold so far from the calculated order, so they suggest only that turning some spins would lower it. Moments this small change their size as they turn, which the model leaves out, so the temperatures may be wrong by a factor of two or more.", "The remaining notes are on the crystal's structure and ground state.", "DFT often gives a metal weak moments that the real one lacks, so this one's may not be real."]}, "run_times": {"this_property": ["r²SCAN single point (11 atoms, 64 k-points, spin-polarised, light settings): 41 s on 4 vCPUs (Intel Xeon).", "r²SCAN single point with exchange couplings (11 atoms, 384 k-points, spin-polarised): 88 min on 16 vCPUs (Intel Xeon).", "UppASD, classical Heisenberg Monte Carlo temperature scan with the model's ground state (2 spins and 72 couplings per cell, supercells of some thousands of spins): 36 s on 16 vCPUs (AMD EPYC).", "Together these used 24 vCPU-hours."]}}